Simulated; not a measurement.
{"material": "VSi₂ on H-terminated diamond(111)", "family": "contacts to diamond", "design": {"semiconductor": "diamond", "face": "(111)", "contact": "VSi2", "termination": "H"}, "name": "VSi₂ on H-terminated diamond(111)", "semiconductor": "diamond", "semiconductor_face": "(111)", "contact": "VSi2", "contact_structure": "CrSi₂ type", "contact_space_group": "P6_222", "spin": "none, so any magnetic order is left out", "terminating_element": "H", "segregated_element": null, "method": "Periodic cells of alternating semiconductor and contact, each with two interfaces and its own orientation of the contact, which takes the strain. The learned potential PET-MAD chose each cell's endings and arrangement. Our DFT code then relaxed all but the semiconductor's middle in r²SCAN (PAW, 480 eV). A barrier joins r²SCAN's Fermi level to the bulk's HSE06 band edges through the electrostatic potential in that middle, with spin–orbit coupling in the valence edge. It and the interface energy are means of the cell's two interfaces. The interface energy is against the bulk semiconductor and the strained contact, whose strain energy is the learned potential's, at the chemical potentials given, which are in the middle of any range that is left free, and against the pure element for any added atoms. That with no reservoir has each cell at the potentials that favour it least, of those that the two crystals allow. A relaxation has settled once its forces are under 0.12 eV/Å and the next step promises under 0.03 eV, or once they are under 0.35 eV/Å and two steps have gained under 0.03 eV.", "check_against_measurements": {"summary": "This method failed its comparison with measurements on such contacts. Against published hole barriers of 38 contacts on bare or terminated diamond, it was 0.62 eV off (root mean square), and 0.31 eV too high on average. The difference between two contacts or terminations was 0.66 eV off, which ties with the 0.67 eV of predicting none. Compounds and interface energies are unchecked. That comparison came before terminated faces were made to keep their order, and a rerun of most of those cases was no better. The calculated gap is 5.30 eV, against a measured 5.47 (as quoted by Baumann and Nemanich, Journal of Applied Physics 83, 2072, 1998). So these values are this method's, and aren't known to be a real contact's.", "properties": {}}, "notes": ["with one cell, the barrier is that of the arrangement found, and another search could give a different one", "every interface is clean and at 0 K; the search lets the outer 3 to 4 Å of each crystal mix, which for a reactive metal can take up most or all of the contact, as that may be only 11 Å thick", "the search is short and can miss the lowest arrangement, and the barriers have no image lowering or band bending", "the k-mesh is shifted to leave out the zone's centre, so states at a band's very edge aren't sampled; a negative barrier means that the Fermi level lies in the band, and its size is rough", "VASP supplied the band edges' small steps from the k-mesh to the true extrema, and the spin–orbit shift", "each face has one terminating atom for each of its outer atoms, and the search favoured arrangements that keep that layer on it under the contact"], "caution": "Some of these results are doubtful; see the notes after them.", "electron_barrier_eV": 4.78, "hole_barrier_eV": 0.52, "hse06_band_gap_eV": 5.3, "interface_energy_J_per_m2": 1.24, "interface_energy_with_no_reservoir_J_per_m2": 1.24, "values_are": "means over the cells", "cells_without_a_result": 0, "barrier_standard_error_eV": 0.14, "barrier_standard_error_is": "from the 0.14 eV by which such a contact's cells usually scatter", "chemical_potentials_against_the_elements_eV": {"C": 0.0, "V": -0.7, "Si": -0.35}, "cells": [{"contact_face": "(0001)", "contact_strains_percent": [-3.7, -3.7], "area_angstrom2": 32.9, "formula": "C108H12Si32V16", "electron_barrier_eV": 4.78, "hole_barrier_eV": 0.52, "interface_energy_J_per_m2": 1.24, "k_mesh": [6, 4, 1], "largest_force_eV_per_angstrom": 0.192, "relaxation_settled": true, "thickest_mixed_layer_angstrom": 0.0, "contact_atoms": 48, "contact_atoms_over_3.6_angstrom_from_the_semiconductors": 48, "structure_from_the_learned_potential": {"lattice_angstrom": [[0.0, 4.361, 0.0], [-7.553, 0.0, 0.0], [3.119, 1.081, 39.264]], "species": ["Si", "Si", "V", "V", "Si", "Si", "V", "V", "Si", "Si", "Si", "Si", "H", "H", "H", "H", "H", "H", "C", "C", "C", "C", "C", "C", "C", "C", "C", "C", "C", "C", "C", "C", "C", "C", "C", "C", "C", "C", "C", "C", "C", "C", "C", "C", "C", "C", "C", "C", "C", "C", "C", "C", "C", "C", "C", "C", "C", "C", "C", "C", "C", "C", "C", "C", "C", "C", "C", "C", "C", "C", "C", "C", "C", "C", "C", "C", "C", "C", "C", "C", "C", "C", "C", "C", "C", "C", "C", "C", "C", "C", "C", "C", "C", "C", "C", "C", "C", "C", "C", "C", "C", "C", "C", "C", "C", "C", "C", "C", "C", "C", "C", "C", "C", "C", "C", "C", "C", "C", "C", "C", "C", "C", "C", "C", "C", "C", "H", "H", "H", "H", "H", "H", "Si", "Si", "Si", "Si", "V", "V", "V", "V", "Si", "Si", "Si", "Si", "Si", "Si", "Si", "Si", "V", "V", "Si", "Si", "Si", "Si", "V", "V", "Si", "Si", "V", "V", "Si", "Si", "Si", "Si", "Si", "Si", "V", "V"], "cartesian_positions_angstrom": [[-1.882, 3.986, -14.312], [-5.659, 1.806, -14.312], [-3.15, 1.835, -14.308], [-6.926, 4.016, -14.308], [-4.418, 4.044, -14.313], [-0.642, 1.864, -14.313], [-5.036, 2.923, -12.251], [-1.259, 0.743, -12.251], [-3.776, 0.747, -12.128], [0.001, 2.927, -12.128], [-6.301, 0.744, -12.122], [-2.525, 2.924, -12.122], [-1.255, 0.723, -9.57], [-5.033, 2.904, -9.567], [-2.511, 2.907, -9.548], [-7.555, 2.904, -9.55], [-6.291, 0.727, -9.548], [-3.762, 0.721, -9.549], [-1.255, 0.723, -8.453], [-2.514, 2.907, -8.447], [-6.288, 0.727, -8.447], [0.003, 2.903, -8.449], [-3.77, 0.725, -8.448], [-5.032, 2.905, -8.449], [-6.291, 3.632, -7.968], [-1.254, 3.632, -7.965], [-3.773, 3.632, -7.966], [-2.51, 1.452, -7.967], [0.002, 1.448, -7.966], [-5.028, 1.452, -7.965], [-1.256, 3.633, -6.417], [-3.772, 3.632, -6.421], [-6.29, 3.634, -6.424], [-2.515, 1.45, -6.42], [0.004, 1.451, -6.419], [-5.03, 1.452, -6.422], [0.005, 4.358, -5.906], [-2.514, -0.002, -5.904], [-3.774, 2.179, -5.91], [-6.287, 2.18, -5.91], [-1.256, 2.177, -5.907], [-5.031, 4.358, -5.911], [-7.552, 4.358, -4.365], [-3.774, 2.182, -4.369], [-2.516, 0.0, -4.363], [-5.034, 4.36, -4.368], [-1.256, 2.177, -4.366], [-6.292, 2.18, -4.369], [-3.776, 0.728, -3.851], [-5.034, 2.906, -3.85], [-1.256, 0.725, -3.848], [-2.513, 2.907, -3.85], [-6.293, 0.727, -3.851], [-7.551, 2.903, -3.849], [-3.777, 0.727, -2.313], [-5.036, 2.907, -2.313], [-1.259, 0.727, -2.313], [-2.518, 2.907, -2.313], [-6.294, 0.727, -2.313], [-7.553, 2.907, -2.313], [-2.518, 1.454, -1.799], [-3.777, 3.634, -1.799], [0.0, 1.454, -1.799], [-1.259, 3.634, -1.799], [-5.036, 1.454, -1.799], [-6.294, 3.634, -1.799], [-2.518, 1.454, -0.257], [-3.777, 3.634, -0.257], [0.0, 1.454, -0.257], [-1.259, 3.634, -0.257], [-5.036, 1.454, -0.257], [-6.294, 3.634, -0.257], [-1.259, 2.18, 0.257], [-2.518, 4.361, 0.257], [-6.294, 2.18, 0.257], [0.0, 4.361, 0.257], [-3.777, 2.18, 0.257], [-5.036, 4.361, 0.257], [-1.259, 2.18, 1.799], [-2.518, 4.361, 1.799], [-6.294, 2.18, 1.799], [0.0, 4.361, 1.799], [-3.777, 2.18, 1.799], [-5.036, 4.361, 1.799], [0.0, 2.907, 2.313], [-1.259, 0.727, 2.313], [-5.036, 2.907, 2.313], [-6.294, 0.727, 2.313], [-2.518, 2.907, 2.313], [-3.777, 0.727, 2.313], [-0.002, 2.905, 3.848], [-1.261, 0.726, 3.849], [-5.036, 2.908, 3.849], [-6.297, 0.725, 3.851], [-2.522, 2.91, 3.85], [-3.776, 0.727, 3.849], [-0.002, 1.453, 4.359], [-2.518, 1.456, 4.361], [-5.036, 1.454, 4.361], [-3.78, 3.636, 4.362], [-6.297, 3.63, 4.358], [-1.26, 3.633, 4.359], [-5.041, 1.457, 5.902], [-7.558, 1.457, 5.9], [-2.522, 1.454, 5.901], [-6.297, 3.637, 5.899], [-1.26, 3.634, 5.9], [-3.78, 3.636, 5.902], [-1.264, 2.182, 6.417], [-6.301, 2.185, 6.418], [-0.003, 4.362, 6.414], [-2.519, 4.361, 6.412], [-3.781, 2.18, 6.416], [-5.038, 0.004, 6.415], [-7.559, 0.002, 7.961], [-2.521, 4.364, 7.959], [-3.781, 2.182, 7.963], [-1.262, 2.184, 7.962], [-6.299, 2.18, 7.965], [-5.039, 4.362, 7.96], [-6.299, 0.725, 8.44], [-1.262, 0.73, 8.441], [-0.003, 2.91, 8.446], [-2.522, 2.91, 8.442], [-5.04, 2.909, 8.441], [-3.781, 0.726, 8.442], [-6.298, 0.725, 9.542], [-2.521, 2.91, 9.544], [-1.256, 0.73, 9.543], [-5.042, 2.904, 9.544], [0.001, 2.909, 9.567], [-3.78, 0.723, 9.563], [-1.285, 0.732, 12.102], [-5.062, 2.913, 12.102], [-6.319, 0.742, 12.109], [-2.543, 2.923, 12.108], [-3.801, 0.737, 12.228], [-0.024, 2.918, 12.228], [-1.917, 4.008, 14.291], [-5.694, 1.828, 14.291], [-4.466, 4.002, 14.29], [-0.689, 1.821, 14.29], [-3.146, 1.835, 14.293], [-6.923, 4.015, 14.293], [-1.301, 2.894, 16.422], [-5.078, 0.714, 16.422], [-2.533, 0.761, 16.424], [-6.31, 2.942, 16.425], [-3.806, 2.918, 16.43], [-0.03, 0.738, 16.43], [-1.303, 0.762, 18.558], [-5.08, 2.942, 18.558], [-2.532, 2.894, 18.558], [-6.308, 0.713, 18.558], [-0.03, 2.918, 18.557], [-3.806, 0.738, 18.557], [-4.464, 4.008, 20.686], [-0.688, 1.828, 20.686], [-1.918, 4.008, 20.689], [-5.695, 1.827, 20.689], [-6.924, 4.008, 20.688], [-3.148, 1.827, 20.688], [-1.301, 2.894, 22.82], [-5.077, 0.713, 22.82], [-2.535, 0.761, 22.821], [-6.311, 2.941, 22.822], [-3.807, 2.918, 22.815], [-0.03, 0.737, 22.815]]}, "structure_relaxed_in_r2scan": {"lattice_angstrom": [[0.0, 4.361, 0.0], [-7.553, 0.0, 0.0], [3.123, 1.083, 40.251]], "species": ["Si", "Si", "V", "V", "Si", "Si", "V", "V", "Si", "Si", "Si", "Si", "H", "H", "H", "H", "H", "H", "C", "C", "C", "C", "C", "C", "C", "C", "C", "C", "C", "C", "C", "C", "C", "C", "C", "C", "C", "C", "C", "C", "C", "C", "C", "C", "C", "C", "C", "C", "C", "C", "C", "C", "C", "C", "C", "C", "C", "C", "C", "C", "C", "C", "C", "C", "C", "C", "C", "C", "C", "C", "C", "C", "C", "C", "C", "C", "C", "C", "C", "C", "C", "C", "C", "C", "C", "C", "C", "C", "C", "C", "C", "C", "C", "C", "C", "C", "C", "C", "C", "C", "C", "C", "C", "C", "C", "C", "C", "C", "C", "C", "C", "C", "C", "C", "C", "C", "C", "C", "C", "C", "C", "C", "C", "C", "C", "C", "H", "H", "H", "H", "H", "H", "Si", "Si", "Si", "Si", "V", "V", "V", "V", "Si", "Si", "Si", "Si", "Si", "Si", "Si", "Si", "V", "V", "Si", "Si", "Si", "Si", "V", "V", "Si", "Si", "V", "V", "Si", "Si", "Si", "Si", "Si", "Si", "V", "V"], "cartesian_positions_angstrom": [[-1.882, 3.991, -14.863], [-5.659, 1.81, -14.864], [-3.151, 1.834, -14.9], [-6.928, 4.014, -14.9], [-4.42, 4.037, -14.863], [-0.644, 1.857, -14.863], [-5.039, 2.924, -12.793], [-1.263, 0.743, -12.792], [-3.755, 0.766, -12.698], [0.021, 2.946, -12.698], [-6.322, 0.72, -12.699], [-2.546, 2.9, -12.699], [-1.258, 0.729, -9.563], [-5.034, 2.908, -9.564], [-2.519, 2.904, -9.558], [-7.554, 2.911, -9.559], [-6.297, 0.725, -9.558], [-3.778, 0.729, -9.557], [-1.257, 0.728, -8.453], [-2.518, 2.906, -8.455], [-6.296, 0.726, -8.455], [-0.001, 2.909, -8.456], [-3.779, 0.728, -8.455], [-5.034, 2.908, -8.453], [-6.294, 3.632, -7.97], [-1.26, 3.636, -7.97], [-3.776, 3.635, -7.97], [-2.518, 1.452, -7.97], [0.001, 1.456, -7.97], [-5.038, 1.455, -7.97], [-1.26, 3.635, -6.42], [-3.778, 3.633, -6.42], [-6.292, 3.634, -6.42], [-2.518, 1.454, -6.42], [-0.0, 1.452, -6.42], [-5.036, 1.455, -6.42], [0.001, 4.36, -5.908], [-2.519, 0.0, -5.91], [-3.778, 2.18, -5.907], [-6.295, 2.181, -5.909], [-1.258, 2.181, -5.908], [-5.035, 4.362, -5.908], [-7.554, 4.361, -4.366], [-3.777, 2.181, -4.365], [-2.518, 0.0, -4.367], [-5.036, 4.361, -4.366], [-1.259, 2.179, -4.365], [-6.295, 2.181, -4.366], [-3.777, 0.727, -3.856], [-5.036, 2.908, -3.856], [-1.259, 0.726, -3.855], [-2.517, 2.908, -3.856], [-6.295, 0.727, -3.856], [-7.554, 2.907, -3.856], [-3.777, 0.727, -2.313], [-5.036, 2.907, -2.313], [-1.259, 0.727, -2.313], [-2.518, 2.907, -2.313], [-6.294, 0.727, -2.313], [-7.553, 2.907, -2.313], [-2.518, 1.454, -1.799], [-3.777, 3.634, -1.799], [0.0, 1.454, -1.799], [-1.259, 3.634, -1.799], [-5.036, 1.454, -1.799], [-6.294, 3.634, -1.799], [-2.518, 1.454, -0.257], [-3.777, 3.634, -0.257], [0.0, 1.454, -0.257], [-1.259, 3.634, -0.257], [-5.036, 1.454, -0.257], [-6.294, 3.634, -0.257], [-1.259, 2.18, 0.257], [-2.518, 4.361, 0.257], [-6.294, 2.18, 0.257], [0.0, 4.361, 0.257], [-3.777, 2.18, 0.257], [-5.036, 4.361, 0.257], [-1.259, 2.18, 1.799], [-2.518, 4.361, 1.799], [-6.294, 2.18, 1.799], [0.0, 4.361, 1.799], [-3.777, 2.18, 1.799], [-5.036, 4.361, 1.799], [0.0, 2.907, 2.313], [-1.259, 0.727, 2.313], [-5.036, 2.907, 2.313], [-6.294, 0.727, 2.313], [-2.518, 2.907, 2.313], [-3.777, 0.727, 2.313], [-0.0, 2.907, 3.855], [-1.258, 0.727, 3.855], [-5.036, 2.907, 3.855], [-6.294, 0.727, 3.854], [-2.518, 2.906, 3.855], [-3.778, 0.727, 3.854], [0.001, 1.454, 4.368], [-2.518, 1.452, 4.367], [-5.036, 1.454, 4.368], [-3.777, 3.634, 4.366], [-6.295, 3.635, 4.367], [-1.259, 3.634, 4.367], [-5.036, 1.455, 5.91], [-7.554, 1.454, 5.91], [-2.518, 1.455, 5.909], [-6.294, 3.634, 5.909], [-1.26, 3.634, 5.909], [-3.777, 3.632, 5.908], [-1.258, 2.181, 6.422], [-6.296, 2.181, 6.422], [-0.001, 4.36, 6.42], [-2.52, 4.362, 6.419], [-3.777, 2.179, 6.421], [-5.034, 0.001, 6.419], [-7.554, 0.0, 7.969], [-2.518, 4.36, 7.969], [-3.778, 2.181, 7.97], [-1.259, 2.181, 7.971], [-6.295, 2.18, 7.971], [-5.036, 4.362, 7.969], [-6.295, 0.726, 8.455], [-1.26, 0.727, 8.456], [-0.0, 2.908, 8.453], [-2.519, 2.907, 8.456], [-5.036, 2.909, 8.455], [-3.776, 0.727, 8.453], [-6.294, 0.727, 9.558], [-2.517, 2.908, 9.559], [-1.26, 0.726, 9.558], [-5.036, 2.907, 9.558], [-0.0, 2.908, 9.565], [-3.776, 0.726, 9.565], [-1.308, 0.708, 12.525], [-5.085, 2.888, 12.525], [-6.301, 0.762, 12.525], [-2.524, 2.942, 12.525], [-3.804, 0.734, 12.612], [-0.028, 2.915, 12.611], [-1.918, 4.006, 14.723], [-5.694, 1.826, 14.723], [-4.464, 4.006, 14.68], [-0.687, 1.826, 14.68], [-3.148, 1.826, 14.68], [-6.924, 4.006, 14.68], [-1.294, 2.891, 16.832], [-5.071, 0.711, 16.832], [-2.54, 0.761, 16.832], [-6.316, 2.941, 16.832], [-3.805, 2.916, 16.826], [-0.028, 0.736, 16.826], [-1.3, 0.754, 18.962], [-5.076, 2.934, 18.962], [-2.534, 2.898, 18.962], [-6.31, 0.718, 18.962], [-0.028, 2.916, 18.965], [-3.805, 0.736, 18.965], [-4.458, 4.008, 21.099], [-0.681, 1.828, 21.099], [-1.917, 4.007, 21.105], [-5.693, 1.826, 21.105], [-6.929, 4.005, 21.099], [-3.152, 1.824, 21.099], [-1.304, 2.899, 23.242], [-5.08, 0.718, 23.242], [-2.53, 0.754, 23.242], [-6.306, 2.934, 23.242], [-3.805, 2.916, 23.232], [-0.028, 0.736, 23.232]]}}], "notes_on_the_results": {"notes": ["at hole barriers under 0.59 eV the Fermi level is inside r²SCAN's own valence band, whose holes may hold the barrier up"]}, "run_times": ["structure search with the learned potential PET-MAD (168 atoms): 941 s on 16 vCPUs (AMD EPYC).", "r²SCAN relaxation in our DFT code (168 atoms): 441 s on 16 vCPUs (Intel Xeon).", "r²SCAN single point in our DFT code (168 atoms): 505 s on 16 vCPUs (Intel Xeon)."]}